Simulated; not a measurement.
{"formula": "Hf2V2Ru", "space_group": "I4/mmm", "property": "electric field gradients and quadrupole couplings", "method": {"name": "r²SCAN", "program": "dft", "known_error": "In our tests on 74 crystals, none a known magnet or with a U, 83 quadrupole couplings lay typically 10% from the measured ones, but small ones can be far off, and in four salts with nearly degenerate d orbitals Fe's Mössbauer splittings were mostly 1.6 to 3 times too large."}, "notes": ["The gradients are for atoms at rest. Vzz is the tensor's principal value of largest size. A coupling is the size of eQVzz/h, for the isotope's tabulated quadrupole moment Q (Stone, IAEA, INDC(NDS)-0833, 2021).", "Spin–orbit coupling is left out, which can move the gradients at and beside Hf. In our tests it moved some heavy elements' by next to nothing, and Bi's in Bi₂Se₃ by over half.", "The gradients are those of the magnetic state, whose order, uneven filling of the orbitals or slight distortion can give a site a gradient or an asymmetry that the structure's symmetry forbids. Where it makes a site's atoms differ, the largest is given. An NQR line leaves out the hyperfine field of that order, which would split it.", "The remaining notes are on the crystal's structure and ground state.", "r²SCAN can give a metal moments that are too large, or that the real one lacks, and can choose the wrong order.", "r²SCAN's large moments on V made several metals' volumes over 5% too large in our tests."], "caution": "Some of these results are doubtful; see the notes after them.", "values": {"sites": {"Hf": {"Vzz_1e21_V_per_m2": 3.35, "asymmetry": 0.06, "isotope": "177Hf", "quadrupole_coupling_size_MHz": 273, "highest_NQR_line_MHz": 58.5}, "V": {"Vzz_1e21_V_per_m2": 2.18, "asymmetry": 0.47, "Vzz_axis": "along c", "isotope": "51V", "quadrupole_coupling_size_MHz": 2.74, "highest_NQR_line_MHz": 0.574}, "Ru": {"Vzz_1e21_V_per_m2": -2.43, "asymmetry": 0.31, "isotope": "101Ru", "quadrupole_coupling_size_MHz": 27.0, "highest_NQR_line_MHz": 7.95}}}, "structure": {"cell": {"a": 3.227, "c": 16.312}, "sites": [["Hf", "4e", 0, 0, 0.4012], ["V", "4e", 0, 0, 0.2058], ["Ru", "2a", 0, 0, 0]], "relaxed_in": "r²SCAN", "starting_structure": "a guess, made by putting other elements into a known structure and scaling its cell"}, "ground_state": {"method": "r²SCAN", "program": "dft", "energy_above_hull_meV_per_atom": 44, "magnetic_order": "antiferromagnetic"}, "notes_on_the_results": {"notes": ["By Löwdin's projections, V's d orbitals hold 3.89 electrons, and dxy + dx²−y² − (dxz + dyz)/2 − dz² is +0.01, with z along the axis of Vzz. These counts move charge from anions to cations, so they compare only between sites with like neighbours, and to about 0.03 electron. A positive imbalance makes Vzz more positive, but uneven p orbitals, which aren't counted, often outweigh it.", "At Hf and Ru, a coarser mesh of k-points may change the gradient by up to a quarter, or by 0.04 × 10²¹ V/m² where it is small.", "The remaining notes are on the crystal's structure and ground state.", "In its magnetic order, a distortion strains the crystal by up to 0.8%, which is averaged out in the structure that is given."]}, "run_times": {"this_property": ["r²SCAN single point with electric field gradients, 2 runs (10 atoms, spin-polarised): 48 s (1,050 k-points) and 69 s (2,250 k-points) on 16 vCPUs (AMD EPYC).", "r²SCAN single point (10 atoms, 540 k-points, spin-polarised): 38 s on 16 vCPUs (AMD EPYC).", "Together these used 41 vCPU-minutes."]}}